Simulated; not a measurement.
{"formula": "BaCuScTeS2", "space_group": "Cmcm", "property": "relaxed structure and formation energy", "method": {"name": "r²SCAN+rVV10", "program": "dft"}, "notes": ["A learned potential took the relaxation's first steps, and DFT finished it. No distortion of lower symmetry was looked for, except any that an order of spins or orbitals brings, so the crystal may be unstable against one.", "The values with spin–orbit coupling rest on a further run, with no atom moved. All the others leave it out.", "The hull is built from a list of measured and predicted phases of these elements, in the same method. Most of those were relaxed by a learned potential and then loosely by DFT, which in a few left the potential's cell as it was.", "In our tests the cohesive energies of 22 transition metals missed by 0.4 eV per atom on average, and a compound carries its elements' errors in proportion.", "Our list of phases has no other structure of this formula, so none was compared.", "r²SCAN+rVV10 puts Cu's and Ag's filled d levels too high, so such a compound's gap is typically 0.6 to 1.1 eV too narrow, and can close."], "caution": "Some of these results are doubtful; see the notes after them.", "structure": {"cell": {"a": 3.984, "b": 14.311, "c": 10.481}, "sites": [["Ba", "4c", 0, 0.2195, 0.25], ["Cu", "4c", 0, 0.5264, 0.25], ["Sc", "4a", 0, 0, 0], ["Te", "4c", 0, 0.9121, 0.25], ["S", "8f", 0, 0.387, 0.5656]], "relaxed_in": "r²SCAN+rVV10", "before_relaxation": {"source": "a calculated one from the Open Quantum Materials Database", "space_group": "Cmcm", "cell": {"a": 4.008, "b": 14.58, "c": 10.509}, "sites": [["Ba", "4c", 0, 0.2173, 0.25], ["Cu", "4c", 0, 0.525, 0.25], ["Sc", "4a", 0, 0, 0], ["Te", "4c", 0, 0.9101, 0.25], ["S", "8f", 0, 0.3885, 0.5643]]}}, "values": {"formation_energy_eV_per_atom": -1.651, "energy_above_hull_meV_per_atom": 86, "cohesive_energy_eV_per_atom": 4.86, "band_gap_eV": 0.46, "gap_is_direct": false, "least_direct_gap_eV": 0.54, "density_g_per_cm3": 4.86, "volume_Å3_per_atom": 24.9, "magnetic_order": "none", "formation_energy_with_spin_orbit_eV_per_atom": -1.648, "band_gap_with_spin_orbit_eV": 0.42, "least_direct_gap_with_spin_orbit_eV": 0.48, "dimensions_of_bonding": 3, "is_polar": false, "nearest_neighbours_Å": {"Cu–S": 2.3, "Cu–Te": 2.58, "Sc–S": 2.66, "Ba–S": 3.17}, "neighbours": {"Ba": "6 S (4 at 3.17 and 2 at 4.09 Å), 2 Te at 3.40 Å, 2 Cu at 3.41 Å, 2 Ba at 3.98 Å and 2 Sc at 4.09 Å [1 more Te at 4.40 Å]", "Cu": "2 S at 2.30 Å (115° apart), 2 Te at 2.58 Å and 4 Sc at 3.31 Å [CuS₂Te₂ tetrahedron, angles 101 to 115°]", "Sc": "4 S at 2.66 Å, 2 Te at 2.91 Å and 4 Cu at 3.31 Å [ScS₄Te₂ octahedron, angles 83 to 97°]", "Te": "2 Cu at 2.58 Å (101° apart), 2 Sc at 2.91 Å and 2 Ba at 3.40 Å", "S": "1 Cu at 2.30 Å, 2 Sc at 2.66 Å and 3 Ba (2 at 3.17 and 1 at 4.09 Å)"}, "shortest_distances_of_other_pairs_Å": {"Cu–Cu": 3.98, "Sc–Sc": 3.98}, "lowest_mixture_of_other_formulas": [{"formula": "BaSc2S4", "space_group": "Pnma", "share_of_atoms": 0.583, "formation_energy_eV_per_atom": -2.345, "structure_is_by_analogy": true}, {"formula": "Cu7Te4", "space_group": "P-3m1", "share_of_atoms": 0.229, "formation_energy_eV_per_atom": -0.071, "structure_is_from": "OQMD"}, {"formula": "BaTe", "space_group": "Fm-3m", "share_of_atoms": 0.167, "formation_energy_eV_per_atom": -2.114, "structure_is_from": "the Materials Project"}, {"formula": "Cu", "share_of_atoms": 0.021}], "energy_above_that_mixture_meV_per_atom": 86}, "notes_on_the_results": {"notes": ["With a gap as narrow as this crystal's, r²SCAN+rVV10 can put the wrong valley lowest, as it does in Ge.", "Through its 2 Te and 6 S, Ba shares faces with 2 Ba, edges with 4 Ba, 3 Cu and 6 Sc, and corners with 4 Cu and 4 Sc. Through its 2 Te and 2 S, Cu shares edges with 3 Ba and 4 Sc, and corners with 4 Ba and 2 Cu (Cu–Te–Cu 101°). Through its 2 Te and 4 S, Sc shares edges with 6 Ba, 4 Cu and 2 Sc, and corners with 4 Ba and 2 Sc (Sc–Te–Sc 129°).", "The formation energy is relative to bcc Ba, fcc Cu, hcp Sc (ferromagnetic in r²SCAN+rVV10, unlike the real metal; the moments lower that metal by about 40 meV per Sc atom), trigonal Te and orthorhombic S₈.", "No moments survive from a start with parallel spins.", "The band gap is indirect, from Γ to the zone-boundary point k = (0, 1, 0). The least direct gap lies at the zone-boundary point k = (0, 1, 0). Here k is in the reciprocal axes of the conventional cell."], "on_the_method": {"known_error": "On compounds with a large volume per atom in our tests, it missed measured formation enthalpies by 0.06 eV per atom and volumes by 1.7% on average. Its competing phases and elements may have used any of our builds. Put on one zero, their energies agreed within 0.13 meV per atom in nine of ten, but about one magnetic run in fifty ended in another state."}}, "run_times": {"relaxation_and_ground_state": ["The learned potential PET-MAD, first guess at the structure, which DFT may not use (12 atoms): 11 s on 4 vCPUs (Intel Xeon).", "r²SCAN+rVV10 single point, 3 runs (12 atoms): from 9 s (40 k-points) to 19 s (144 k-points) on 4 vCPUs (AMD EPYC), summing to 47 s.", "r²SCAN+rVV10 single point (12 atoms, 192 k-points): 9 s on 16 vCPUs (AMD EPYC).", "r²SCAN+rVV10 relaxation (12 atoms, 81 k-points, 6 steps): 12 s on 16 vCPUs (AMD EPYC).", "r²SCAN+rVV10 single point with band energies (12 atoms, 96 k-points, bands at 99 k-points): 11 s on 16 vCPUs (AMD EPYC).", "r²SCAN+rVV10 single point with band energies (12 atoms, 96 k-points, bands at 8 k-points): 18 s on 4 vCPUs (AMD EPYC).", "r²SCAN+rVV10+SOC single point with band energies (12 atoms, 40 k-points, bands at 11 k-points): 8 s on 16 vCPUs (AMD EPYC).", "Together these used 16 vCPU-minutes."]}}